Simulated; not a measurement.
{"formula": "Sm2Mn12P7", "space_group": "P-6", "property": "magnetic moments under pressure", "method": {"name": "r²SCAN, from cells of slightly less and more volume with the shape and atoms relaxed, at 0 K", "program": "our DFT code", "known_error": "In our tests of r²SCAN on three strongly magnetic metals, the net moment's fall with pressure was within 12% of the measured one in two of them, but three times too small in YFe₂, and in 29 crystals whose d ln m/d ln V was 1 or more, another meta-GGA found no magnetic order in half, and typically differed by a factor of two in the rest; none of those tests used our PAW files with 4f in the core."}, "notes": ["r²SCAN can give V, Cr or Mn moments that are too large, or that the real metal lacks, and may then make it far too soft. In one test, on ten metals in which a third or more of the atoms were of those elements and had at least 1 μB, three bulk moduli were 24 to 43% below the measured ones, and the rest within 18%.", "The remaining notes are on the crystal's structure and ground state.", "Sm is calculated as trivalent, with its 4f electrons held in the core, so their moment and levels are left out. Its PAW file is pslibrary's, regenerated with an added f projector that was set by agreement with VASP.", "r²SCAN can give a metal moments that are too large, or that the real one lacks, and can choose the wrong order.", "r²SCAN's large moments on Mn made several metals' volumes over 5% too large in our tests."], "caution": "The crystal's structure or ground state is in some doubt; see the notes after the results.", "values": {"log_moment_slope_with_log_volume": 1.16, "hydrostatic_bulk_modulus_GPa": 88.5}, "structure": {"cell": {"a": 9.708, "c": 3.717}, "sites": [["Sm", "1a", 0, 0, 0], ["Sm", "1d", "1/3", "2/3", 0.5], ["Mn", "3j", 0.0978, 0.3821, 0], ["Mn", "3j", 0.3929, 0.217, 0], ["Mn", "3k", 0.05, 0.7635, 0.5], ["Mn", "3k", 0.5377, 0.106, 0.5], ["P", "1e", "2/3", "1/3", 0], ["P", "3j", 0.0805, 0.6213, 0], ["P", "3k", 0.2518, 0.0447, 0.5]], "relaxed_in": "r²SCAN", "starting_structure": "a calculated one from the Materials Project"}, "ground_state": {"method": "r²SCAN", "program": "our DFT code", "energy_above_hull_meV_per_atom": 0, "magnetic_order_without_4f_moments": "antiferromagnetic"}, "notes_on_the_results": {"notes": ["With 2% less and more volume (steps of 0.02 in ln V), and the shape and atoms relaxed, in the same magnetic order, the pressure changes by +1.83 and −1.71 GPa, which is a bulk modulus of 88.5 GPa. Each 1% of volume changes a by 0.32% and c by 0.36%.", "The integral of the spin density's size, which is 2.04 μB per atom, changes by −2.40% when squeezed and by +2.24% when stretched, so d ln m/d ln V is 1.16.", "The remaining notes are on the crystal's structure and ground state.", "A non-collinear magnetic order, of which none was calculated, is likely to be lower.", "In its magnetic order, a distortion strains the crystal by up to 0.2% and shifts atoms by up to 0.04 Å, which is averaged out in the structure that is given."]}, "run_times": {"this_property": ["Our DFT code, r²SCAN relaxation in a fixed cell, 7 runs (42 atoms, 160 k-points, spin-polarised): from 2.3 min (1 step) to 5.3 min (4 steps) on 16 vCPUs (AMD EPYC), summing to 30 min."]}}